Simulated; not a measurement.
{"formula": "Zr2Nb4Al3C3", "space_group": "C2/c", "property": "orbital make-up of the electronic states", "method": {"name": "r²SCAN, with Löwdin's projections of the states", "program": "our DFT code", "known_error": "In our tests on 61 crystals, our DFT code and VASP agreed within 0.05 eV on a centre and 1 point on a share nine times in ten, but another choice of orbitals often changes a share by 10 to 60% of itself, and typically moves a centre by 0.1 eV, or by 0.3 for an early metal's d and 0.7 for a metal's p."}, "notes": ["Our DFT code projects the states on free atoms' orbitals, made orthogonal by Löwdin's method, and our own script averages over energy, so counts and shares are approximate.", "A shell's centre is the mean energy of the middle 80% of its filled states, over all its element's atoms, and its marks are the means around their 10% and 90% points. Its count includes its share of the bonds, so a formally empty shell has one too.", "Energies are from the Fermi level, and states are counted down to −17 eV. A shell may have gaps between its marks, so its centre is a mean and needn't be a level. Weight in a distant band can pull a mark far out, and the centre too.", "Densities of states are of both spins, and are converged to about 5%, except beside narrow peaks and in dips. Those at the Fermi level are averaged over about 0.1 eV, so beside a steep edge they take in its tail.", "The rest of the states lies in shells that aren't named, such as most elements' outer s, or in no orbital, as between the atoms. Most metals' empty p shells aren't projected on, so their neighbours' counts and shares take in part of that weight."], "values": {"filled_shells": {"Zr 4d": {"electrons_per_atom": 2.9, "centre_eV": -2.57, "lower_mark_eV": null, "upper_mark_eV": -0.4}, "Nb 4d": {"electrons_per_atom": 4.1, "centre_eV": -3.08, "lower_mark_eV": null, "upper_mark_eV": -0.7}, "Al 3p": {"electrons_per_atom": 2.3, "centre_eV": -3.02, "lower_mark_eV": -6.7, "upper_mark_eV": -1.1}, "C 2p": {"electrons_per_atom": 3.2, "centre_eV": -4.2, "lower_mark_eV": -5.5, "upper_mark_eV": -2.7}}, "states_at_the_fermi_level_per_eV_per_atom": 0.37, "mean_states_per_eV_per_atom_in_ranges_from_the_fermi_level": {"−1.5 to 0 eV": 0.43, "−0.3 to 0 eV": 0.34, "0 to 0.3 eV": 0.33, "0 to 1.5 eV": 0.47}, "shares_at_the_fermi_level_percent": {"Nb 4d": 54, "Zr 4d": 24, "Al 3p": 9, "C 2p": 6, "the rest": 8}, "states_at_the_fermi_level_per_eV_per_atom_of_its_element": {"Zr 4d": 0.52, "Nb 4d": 0.59, "Al 3p": 0.13, "C 2p": 0.083}}, "structure": {"cell": {"a": 9.523, "b": 5.49, "c": 14.406, "beta": 102.99}, "sites": [["Zr", "8f", 0.0453, 0.0814, 0.895], ["Nb", "8f", 0.1111, 0.4102, 0.0825], ["Nb", "8f", 0.225, 0.4195, 0.4175], ["Al", "4e", 0, 0.4511, 0.25], ["Al", "8f", 0.2323, 0.147, 0.2511], ["C", "4c", 0.25, 0.25, 0], ["C", "8f", 0.0834, 0.2499, 0.5001]], "relaxed_in": "r²SCAN", "starting_structure": "a calculated one from the Open Quantum Materials Database"}, "ground_state": {"method": "r²SCAN", "program": "our DFT code", "energy_above_hull_meV_per_atom": 0, "magnetic_order": "none"}, "notes_on_the_results": {"notes": ["Part of Zr 4d lies far down, among the s bands, which pull its lower mark down to −7.0 eV, so that isn't given as a value.", "Part of Nb 4d lies far down, among the s bands, which pull its lower mark down to −7.4 eV, so that isn't given as a value.", "Within 1.5 eV of the Fermi level the density of states, per eV and atom and averaged over about 0.1 eV, is highest (0.58) at −0.45 eV. Within 1.5 eV of the Fermi level it is lowest (0.31) at +0.15 eV."]}, "run_times": {"this_property": ["Our DFT code, r²SCAN single point with density of states (24 atoms, 8×8×8 k-mesh, 14×14×14 k-mesh for the density of states): 4.5 min on 16 vCPUs (AMD EPYC)."]}}